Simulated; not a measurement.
{"formula": "Zr2NbGe6", "space_group": "C222", "property": "Bader charges", "method": {"name": "r²SCAN, with Bader's analysis of the density", "program": "our DFT code", "known_error": "In our tests on over 100 crystals, our DFT code's and VASP's mean charges of an element differed by 0.01 e in the median, and by about 0.3 e at most, in perchlorates, where our DFT code's match a calculation with all the electrons."}, "notes": ["A Bader charge is not an oxidation state: in a salt it's usually smaller, and in an alloy it also counts how the atoms share the space.", "Our own script averages the atoms' charges, and gives any maximum of the density on a bond between two like atoms of a non-metal or metalloid to those atoms.", "Electrons between the atoms, as in an electride, count as an atom's unless the density has a maximum there."], "values": {"mean_charges_e": {"Zr": 1.4, "Nb": 0.94, "Ge": -0.62}, "mean_basin_volumes_Å3": {"Zr": 14.2, "Nb": 15.6, "Ge": 18.8}}, "structure": {"cell": {"a": 5.079, "b": 8.847, "c": 6.97}, "sites": [["Zr", "4k", 0.25, 0.25, 0.6661], ["Nb", "2a", 0, 0, 0], ["Ge", "4g", 0, 0.3343, 0], ["Ge", "8l", 0.2439, 0.42, 0.3278]], "relaxed_in": "r²SCAN", "starting_structure": "a calculated one from the Alexandria database"}, "ground_state": {"method": "r²SCAN", "program": "our DFT code", "energy_above_hull_meV_per_atom": 82, "magnetic_order": "none"}, "run_times": {"this_property": ["Our DFT code, r²SCAN single point with Bader charges (9 atoms, 600 k-points): 43 s on 4 vCPUs (AMD EPYC)."]}}